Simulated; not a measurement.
{"formula": "YSb", "space_group": "Pm-3m", "property": "optical response and colour of a metal", "method": {"name": "r²SCAN+rVV10", "program": "dft", "known_error": "In our tests on 21 metals, its reflectance near 633 nm missed the measured one by 4 percentage points in the median, but by 19 to 28 in copper, TiN and AuAl₂, and in an earlier test by 38 in VN."}, "notes": ["The spectrum is that of independent particles, without local fields or spin–orbit coupling. The free electrons' damping isn't calculated, but taken as 0.1 eV. The transitions between bands are smeared by 0.1 eV, and their lifetimes, which would smooth peaks and dips, are left out.", "A reflectance is a flat surface's at normal incidence, and the colour is that of its mirror reflection in daylight. They and ε are means over polarisations. The film is free-standing and has that mean ε, and the sunlight is AM1.5G. The sphere is far smaller than the wavelength, and a value for a range is a mean over photon energy. The dip is the lowest clear local minimum from 390 to 750 nm, and its place is only rough.", "The lowest plasmon is taken as the first energy at which ε₁ rises through zero with an ε₂ under 2, or under 5 if that zero is sharp. The strongest peak of energy loss can lie far higher. Over 8 eV ε₁ often grazes zero, so the plasmon can be many eV wide, and another zero could have counted. Its energy hasn't been tested against measurement."], "structure": {"cell": {"a": 3.785}, "sites": [["Y", "1a", 0, 0, 0], ["Sb", "1b", 0.5, 0.5, 0.5]], "relaxed_in": "r²SCAN+rVV10", "starting_structure": "a calculated one from the Open Quantum Materials Database"}, "values": {"unscreened_plasma_energy_of_free_electrons_eV": 3.79, "lowest_plasmon_eV": 15.35, "interband_onset_eV": null, "reflectance_percent": {"450 nm": 43, "550 nm": 39, "633 nm": 34, "650 nm": 32}, "permittivity_at_633_nm": {"ε1": 8.9, "ε2": 8.3}, "dip_in_reflectance": {"wavelength_nm": 720, "reflectance_percent": 24}, "interband_ε2": {"0.5 eV": 59, "0.75 eV": 32, "1 eV": 14, "1.25 eV": 7.5, "1.5 eV": 5.5, "2 eV": 8.8, "3 eV": 15, "5 eV": 7.8}, "colour_CIELAB": {"L*": 68, "a*": -4, "b*": -5, "C*": 6}, "sunlight_absorbed_by_an_opaque_piece_percent": 50, "daylight_through_a_10_nm_film_percent": 36, "absorption_of_a_small_sphere_in_water_um2_per_um3": {"400 to 700 nm": 11, "700 to 1350 nm": 13}, "mean_interband_ε2_from_800_to_2500_nm": 20}, "ground_state": {"method": "r²SCAN+rVV10", "program": "dft", "energy_above_hull_meV_per_atom": 438, "magnetic_order": "none"}, "notes_on_the_results": {"notes": ["The mean ε₁ first rises through zero at 1.56 eV, but with an ε₂ of 5.6 that is too damped to count as a plasmon. The lowest zero that is sharp, or has little loss, is the plasmon at 15.35 eV.", "Up to 8 eV, the mean ε₂ of the transitions between bands has a local peak of 19 at 3.4 eV. It is already over 1 at 0.3 eV, the lowest energy that is looked at, so no onset is given. A clear window, in which it stays under 1 just above the plasmon, is looked for only where the plasmon lies under 5 eV.", "Between 0.5 and 5 eV, a small sphere of it in water absorbs with its most prominent peak at 1.47 eV, where its cross-section for each volume is 25 μm² per μm³ and ε is −2.2 + 6.1i. By 5 eV that cross-section has risen further, to 61. The sphere's plasmon needs ε₁ near −3.5 and a small ε₂.", "The remaining notes are on the crystal's structure and ground state.", "The crystal lies 438 meV per atom above another structure of this formula, a measured one (COD 1539216) in space group Fm-3m."]}, "run_times": {"this_property": ["r²SCAN+rVV10 single point with independent-particle optics (2 atoms, 1,024 k-points, 21 empty bands, k·p interpolation between the k-points): 21 s on 4 vCPUs (Intel Xeon Platinum 8488C)."]}}